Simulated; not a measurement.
{"formula": "Cs2U2SnTe6", "space_group": "C2/m", "property": "Bader charges", "method": {"name": "r²SCAN+rVV10, with Bader's analysis of the density", "program": "our DFT code", "known_error": "In our tests on over 100 crystals, our DFT code's and VASP's mean charges of an element differed by 0.01 e in the median, and by about 0.3 e at most, in perchlorates, where our DFT code's match a calculation with all the electrons."}, "notes": ["A Bader charge is not an oxidation state: in a salt it's usually smaller, and in an alloy it also counts how the atoms share the space.", "Our own script averages the atoms' charges, and gives any maximum of the density on a bond between two like atoms of a non-metal or metalloid to those atoms.", "The values leave out spin–orbit coupling.", "The remaining notes are on the crystal's structure and ground state.", "A partly filled 5f shell has several states in r²SCAN, and a calculation can end in one that is up to 0.1 eV per atom above the lowest, with another gap and another ranking of the magnetic orders.", "The ground state's moments on uranium are the spins alone, without the orbital moments that spin–orbit coupling brings. The real moments on uranium, and their order, may be quite different, or they may vanish.", "Spin–orbit coupling, which is left out, splits the 5f bands of uranium, and may change the band gap markedly.", "r²SCAN+rVV10 can choose the wrong magnetic order, or give one to a crystal that really has none."], "caution": "The crystal's structure or ground state is in some doubt; see the notes after the results.", "structure": {"cell": {"a": 7.769, "b": 13.497, "c": 9.325, "beta": 105.45}, "sites": [["Cs", "4g", 0, 0.1612, 0], ["U", "4h", 0, 0.3326, 0.5], ["Sn", "2c", 0, 0, 0.5], ["Te", "4i", 0.2878, 0, 0.3085], ["Te", "8j", 0.2347, 0.1713, 0.6903]], "relaxed_in": "r²SCAN+rVV10", "starting_structure": "a calculated one from the Alexandria database"}, "values": {"mean_charges_e": {"Cs": 0.78, "U": 1.76, "Sn": 0.76, "Te": -0.97}, "mean_basin_volumes_Å3": {"Cs": 40.9, "U": 23.1, "Sn": 26.1, "Te": 48.3}}, "ground_state": {"method": "r²SCAN+rVV10", "program": "our DFT code", "energy_above_hull_meV_per_atom": 20, "magnetic_order": "ferromagnetic", "kind_of_order_is_decided_in_this_method": false}, "notes_on_the_results": {"notes": ["The basins leave out 6% of the cell, where the density is under 0.001 electrons per bohr³.", "The remaining notes are on the crystal's structure and ground state.", "The magnetic order is undecided, since the states that were compared may fill their orbitals differently.", "The gap depends on the magnetic order: on the k-points of the final runs in r²SCAN+rVV10, an order with opposed spins at +10.1 meV per U has a gap about 0.3 eV wider than the given order's.", "In r²SCAN+rVV10, a gap as narrow as this crystal's is often half the real one, or less."]}, "run_times": {"this_property": ["Our DFT code, r²SCAN+rVV10 single point with Bader charges (11 atoms, 100 k-points, spin-polarised): 3.0 min on 16 vCPUs (Intel Xeon)."]}}